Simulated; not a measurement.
{"formula": "CoPt2O6", "space_group": "P-31m", "property": "magnetic moments under pressure", "method": {"name": "r²SCAN+U (U = 2.3 eV on Co), from cells of slightly less and more volume with the shape and atoms relaxed, at 0 K", "program": "dft", "known_error": "In our tests of r²SCAN on three strongly magnetic metals, the net moment's fall with pressure was within 12% of the measured one in two of them, but three times too small in YFe₂, and in 29 crystals whose d ln m/d ln V was 1 or more, another meta-GGA found no magnetic order in half, and typically differed by a factor of two in the rest."}, "notes": ["The values leave out spin–orbit coupling.", "The remaining notes are on the crystal's structure and ground state.", "r²SCAN+U can choose the wrong magnetic order, or give one to a crystal that really has none."], "caution": "The crystal's structure or ground state is in some doubt; see the notes after the results.", "structure": {"cell": {"a": 5.16, "c": 4.184}, "sites": [["Co", "1a", 0, 0, 0], ["Pt", "2d", "1/3", "2/3", 0.5], ["O", "6k", 0.3447, 0, 0.2519]], "relaxed_in": "r²SCAN+U (U = 2.3 eV on Co)", "starting_structure": "a calculated one from the Alexandria database"}, "values": {"log_moment_slope_with_log_volume": 0.02, "hydrostatic_bulk_modulus_GPa": 150}, "ground_state": {"method": "r²SCAN+U", "program": "dft", "energy_above_hull_meV_per_atom": 99, "magnetic_order": "ferromagnetic"}, "notes_on_the_results": {"notes": ["With 2% less and more volume (steps of 0.02 in ln V), and the shape and atoms relaxed, in the same magnetic order, the pressure changes by +3.17 and −2.85 GPa, which is a bulk modulus of 150 GPa. Each 1% of volume changes a by 0.15% and c by 0.71%.", "The integral of the spin density's size, which is 0.57 μB per atom, changes by −0.07% when squeezed and by +0.01% when stretched, so d ln m/d ln V is 0.02. The net moment changes by −0.004 and +0.001 μB per formula unit.", "The remaining notes are on the crystal's structure and ground state.", "The crystal comes out as a metal with its U, which suits insulators: a U favours moments, and an order of charges or orbitals that would open a gap can be missed.", "Spin–orbit coupling takes the ground state's density of states at the Fermi level from 0.19 to 0.28 per eV per atom."]}, "run_times": {"this_property": ["r²SCAN+U relaxation in a fixed cell, 5 runs (9 atoms, 1,200 k-points, spin-polarised): from 14 s (1 step) to 28 s (3 steps) on 16 vCPUs (AMD EPYC), summing to 1.8 min."]}}